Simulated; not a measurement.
{"title": "HF splitting its H–F bond, from starts over ZrF₄ and O, on fluorinated monoclinic ZrO₂(-111), with 18.0 F per nm², at site 2", "sort": "a cation's further halogenation", "process": "chemical etching, by neutral molecules or atoms in a vacuum, with no ions, light or solvent", "equation": "*ZrF₄ + HF(g) → *ZrF₄–F + H (on 1 O)", "notation": "A star marks an atom that is bound to the rest of the solid, a dot a dangling bond, and (g) one molecule or atom in the gas. A cation is written with every halogen that touches it, shared ones included, and without its other anions, so that isn't its valence.", "surface": "fluorinated monoclinic ZrO₂(-111), with 18.0 F per nm².", "molecules": ["HF, hydrogen fluoride"], "series": [{"series": "A molecule parts over two of the surface's atoms (the proton's relay: none; the surface: fluorinated monoclinic ZrO₂(-111), with 18.0 F per nm²; the site: 2; the cation's halogens: F₄; the atoms to which its halves are drawn: Zr and O)", "what_changes": "the etchant", "here": "HF"}, {"series": "A molecule parts over two of the surface's atoms (the etchant: HF; the surface: fluorinated monoclinic ZrO₂(-111), with 18.0 F per nm²; the site: 2; the cation's halogens: F₄; the atoms to which its halves are drawn: Zr and O)", "what_changes": "the proton's relay", "here": "none"}, {"series": "A molecule parts over two of the surface's atoms (the etchant: HF; the proton's relay: none; the cation's halogens: F₄; the atoms to which its halves are drawn: a cation and O)", "what_changes": "the surface and its site", "here": "fluorinated monoclinic ZrO₂(-111), with 18.0 F per nm²; site 2, Zr and O"}], "method": {"slab": "The slab was cut from the bulk crystal, with 3 trilayers, of which the lowest is held. Some of the top layer's O were each exchanged for two F, at places that were sought with the learned potential PET-MAD and ranked in r²SCAN+rVV10. That layer is an oxyfluoride, with about a quarter of the F below the surface. Its back has the same ending, which is held too. For this record DFT relaxed all but the 48 held atoms of the slab's 132 (Zr₃₆O₄₈F₄₈), in a periodic cell of 11.97 by 12.18 Å at 114° (1.33 nm²) that is 25 Å high. The cell's sides and the held atoms' places were set beforehand, with our DFT code, another plane-wave PAW code.", "dft": "Plane-wave PAW DFT in VASP 6.6.1, with a cutoff of 500 eV, the Γ point alone, Gaussian smearing of 0.01 eV and a dipole correction. Each gas is one molecule in a box, at the same cutoff. The PAW datasets are VASP's F_GW_new, H_GW, O_GW_new and Zr_sv_GW, whose projectors are applied in real space on slabs. Structures were converged on r²SCAN+rVV10's own forces, to 0.03 eV/Å unless a doubt says otherwise, by our optimiser, in which a learned potential only chooses the next point. Each energy is then a single point from a fresh start, with its total moment held at a whole number. Where a closed shell on a slab had orbitals that polarise easily, or a narrow gap, a start with opposed moments was tried too, and a triplet if that won, if the gap was narrow or, in r²SCAN+rVV10, if one atom had filled and empty levels close together. A molecule with a small gap was tried at other total moments. Other methods began from r²SCAN+rVV10's moments, and on a slab kept an open shell's total. The lowest state is given, and that search can miss a lower one. The values in HSE06-D3(BJ), rev-vdW-DF2 and RPBE are such single points on r²SCAN+rVV10's structures, and not those methods' own minima or saddles. RPBE has no dispersion term, so can put a state that dispersion binds, as it does a large adsorbed molecule, far too high. Short launches in RPBE start each run, seed its spins, and print the charges of r²SCAN+rVV10's orbitals, which they then hold still. Their energies and forces, of which VASP can warn, aren't used. HSE06's exact exchange is on VASP's coarser grid (PRECFOCK = Fast), which by an estimate puts about 1% of such cases off by 0.02 to 0.05 eV, or over 10% of a small value.", "search": "Paths were searched with the potential PET-MAD (PET-MAD-S 1.6, learned from r²SCAN without spin), with D3(BJ) added. From 3 choices of reacting atoms it relaxed 99 poses with the bonds half made, tried to climb from 5 of them to saddles, and drove the bonds from 26 other starts, and found 19 paths, repeats included. 3 of the lowest paths were then tried in DFT. The record gives one that runs downhill from the gas if there is one, and otherwise the lowest, preferring those without side reactions. Each saddle has a negative curvature in DFT, and was followed down on both sides. A lower path, or another reaction altogether, may exist. Any barrier between the gas and the path's start wasn't searched for in DFT. Beside those counts, a second search from 23 new starts, with another learned potential, offered DFT one further path.", "zero_point_terms": "They are harmonic, from the vibrations of 6 atoms at and around the reacting bonds, with all the others held. DFT's are from central differences of 0.03 Å, which soften the turning of an X–H, so that a free H₂'s or HF's reads up to about 200i cm⁻¹. "}, "known_errors": ["This sort of step hasn't been checked against measurements. Where 17 saddles from the same search were set against experiments, mostly for small molecules on silicon and metals, r²SCAN+rVV10's energy from the gas was off by 0.38 eV on average (70% of their mean size), and too low in 16. These checks, and any counts of repeated searches, are from calculations in our DFT code, another code. The quickest 26 of 28 steps that were searched afresh in both codes had the same sort of outcome, though in one a search found only a part of the path. Their r²SCAN+rVV10 barriers and other energies differed by a mean 0.018 eV (under 2%), and by at most 0.05 eV but for two reaction energies (0.13 and 0.28 eV), whose searches probably found different products. The other 2 weren't compared.", "In a random 44 steps with a whole barrier, a harder search from another seed moved that by a mean 0.04 eV (3%), and lowered no highest saddle by over 0.05 eV, but in two it found only a barrier 0.3 or 0.5 eV (5 or 48%) higher. Of eight with a partial or stray path, it lowered one by 1.05 eV (75% of those barriers' mean). Of 11 with no barrier, it gave a saddle in one. ", "Energies are electronic ones, extrapolated to no smearing, with no zero-point, thermal or entropy terms and no spin–orbit coupling. They hold for this slab and coverage, and the slab's size wasn't varied for this case."], "reacting_bonds": {"mechanism_searched": "The molecule's F goes to Zr. Its H is drawn towards O, but may end elsewhere.", "site_and_mechanism": "over two bonded atoms", "bonds_to_form": ["Zr103–F133"], "bonds_to_break": ["F133–H134"], "pairs_that_the_search_drew_together": ["O109–H134"], "bonds_free_to_break_or_stay": ["Zr103–O109"]}, "outcome": "One saddle was found on the path. The path's end is barely a minimum, and would hardly last.", "values": [{"definition": "The energy of the saddle less that of the path's start.", "eV": {"r²SCAN+rVV10": 1.16, "HSE06-D3(BJ)": 1.22, "rev-vdW-DF2": 1.17, "RPBE": 1.29}, "agreement": "The slab's 3 methods with dispersion span 0.06 eV, or 5% of r²SCAN+rVV10's value.", "zero_point_term_to_add_eV": {"r²SCAN+rVV10": -0.03}}, {"definition": "The energy of the saddle less that of the reactants apart. It's negative where the saddle lies below the gas's level.", "eV": {"r²SCAN+rVV10": 0.37, "HSE06-D3(BJ)": 0.55, "rev-vdW-DF2": 0.55, "RPBE": 1.28}, "agreement": "The slab's 3 methods with dispersion agree on the sign, and span 0.18 eV, or 49% of r²SCAN+rVV10's value. RPBE, without dispersion, has the same sign as r²SCAN+rVV10.", "zero_point_term_to_add_eV": {"r²SCAN+rVV10": 0.05}}, {"definition": "The energy of the saddle less that of the path's end.", "eV": {"r²SCAN+rVV10": 0.02, "HSE06-D3(BJ)": 0.03, "rev-vdW-DF2": -0.01, "RPBE": -0.01}, "agreement": "The slab's 3 methods with dispersion lie on both sides of zero, and span 0.04 eV.", "zero_point_term_to_add_eV": {"r²SCAN+rVV10": -0.07}}, {"definition": "The energy of the path's start less that of the reactants apart. It's negative where the gas binds, before it reacts. Only places near the reacting sites were searched.", "eV": {"r²SCAN+rVV10": -0.79, "HSE06-D3(BJ)": -0.67, "rev-vdW-DF2": -0.62, "RPBE": -0.01}, "agreement": "The slab's 3 methods with dispersion agree on the sign, and span 0.17 eV, or 22% of r²SCAN+rVV10's value.", "zero_point_term_to_add_eV": {"r²SCAN+rVV10": 0.08}}, {"definition": "The energy of the path's end less that of the reactants apart. It's negative where the step releases energy. The product is the minimum in which this path ends, and may not be the lowest.", "eV": {"r²SCAN+rVV10": 0.35, "HSE06-D3(BJ)": 0.53, "rev-vdW-DF2": 0.56, "RPBE": 1.29}, "agreement": "The slab's 3 methods with dispersion agree on the sign, and span 0.21 eV, or 60% of r²SCAN+rVV10's value. RPBE, without dispersion, has the same sign as r²SCAN+rVV10.", "zero_point_term_to_add_eV": {"r²SCAN+rVV10": 0.11}}, {"definition": "The energy of the same bond's splitting, to the lowest product found, which another step's search on this surface had reached, and DFT relaxed again here. No path to that product was calculated. This case's series take this value. Its route or site: over two bonded atoms. In it O82 is bonded to H134, Zr59, Zr103 and Zr73; Zr103 is bonded to F133, O109, F115, F124, F94, F100, O82 and O91; F133 is bonded to Zr103; H134 is bonded to O82. The lowest product also has Zr66–F94 and Zr99–F124 formed, and F94–Zr106 and Zr107–F125 parted, which its energy includes. In the lowest product H134 lies 2.0 Å under Zr103, where it may not get directly from the gas.", "eV": {"r²SCAN+rVV10": 0.02, "HSE06-D3(BJ)": 0.17, "rev-vdW-DF2": 0.15, "RPBE": 0.77}, "agreement": "The slab's 3 methods with dispersion agree on the sign, and span 0.15 eV."}], "rate_constants": {"about": "log₁₀ of rates in s⁻¹ over one saddle at one site, by harmonic transition-state theory. Each takes its method's energies, and r²SCAN+rVV10's quantum vibrations of the atoms that the zero-point terms cover, with those under 50 cm⁻¹ raised to that. The spread is that of the methods with dispersion. It isn't the whole error, since tunnelling, other paths, anharmonic motion and the other atoms' entropy are left out. None is given where a barrier is too low for the theory, or from a molecule that the method binds by under 3kT. They haven't been checked against measurements, and aren't rates of growth or etching.", "tables": [{"of": "From the gas over the saddle. It's for a free site and an ideal gas at 1 Torr, and holds while adsorbed molecules mostly desorb again. None is given where they would mostly fill the site.", "rates": [{"celsius": 25, "log10_per_second": {"r²SCAN+rVV10": null, "HSE06-D3(BJ)": null, "rev-vdW-DF2": -7.4, "RPBE": -19.8}}, {"celsius": 250, "log10_per_second": {"r²SCAN+rVV10": -1.6, "HSE06-D3(BJ)": -3.3, "rev-vdW-DF2": -3.3, "RPBE": -10.4}, "spread_in_decades": 1.7}, {"celsius": 600, "log10_per_second": {"r²SCAN+rVV10": -0.1, "HSE06-D3(BJ)": -1.1, "rev-vdW-DF2": -1.1, "RPBE": -5.3}, "spread_in_decades": 1.0}]}, {"of": "From the path's start over the saddle. The molecule can desorb instead, so this doesn't rank gases by how readily they react.", "rates": [{"celsius": 25, "log10_per_second": {"r²SCAN+rVV10": -6.6, "HSE06-D3(BJ)": -7.5, "rev-vdW-DF2": -6.8, "RPBE": null}, "spread_in_decades": 0.9}, {"celsius": 250, "log10_per_second": {"r²SCAN+rVV10": 1.7, "HSE06-D3(BJ)": 1.2, "rev-vdW-DF2": 1.6, "RPBE": null}, "spread_in_decades": 0.5}, {"celsius": 600, "log10_per_second": {"r²SCAN+rVV10": 6.1, "HSE06-D3(BJ)": 5.8, "rev-vdW-DF2": 6.0, "RPBE": null}, "spread_in_decades": 0.3}]}]}, "states": {"about": "All of these are r²SCAN+rVV10's, unless a key names another method. An atom's number is its place in the cell, and a bonded neighbour is any atom within about 1.3 times the sum of the covalent radii, which at a saddle can be a mere contact. Energies count from the surface before the step, with any arriving gas far away. An imaginary wavenumber is from DFT's curvature along a direction that the optimiser's model gave, so its size is roughly a lower limit. Stiff vibrations are the harmonic ones above 1300 cm⁻¹, of the atoms around the reacting bonds alone. A slab's gap and edges are those of the whole thin slab at its k-points, surface states and underside included, so they aren't the material's own. Where a molecule has no bound empty level, its LUMO is a state of its box. The dipole is the whole cell's, and is positive where its positive end is on top. Bader's charges are from VASP's smooth valence density, in basins that critic2 found, and in tests lay up to 0.23 e from those of our DFT code (about 6% of Si's, and 10% of H's). ", "in_order": [{"state": "the surface before the step", "is": "a minimum", "lengths_Å": {"Zr103–O109": 1.97}, "bonded_neighbours_Å": {"Zr103": "O109 1.97, O82 1.99, O91 2.24, F124 2.02, F115 2.07, F94 2.16, F100 2.36", "O109": "Zr103 1.97, Zr112 2.03, Zr107 2.16"}, "bader_charges_e": {"Zr103": 2.73, "O109": -1.27}, "gap_eV": {"r²SCAN+rVV10": 4.71, "HSE06-D3(BJ)": 5.85}, "band_edges_from_the_vacuum_eV": {"r²SCAN+rVV10": {"highest_filled": -9.63, "lowest_empty": -4.92}, "HSE06-D3(BJ)": {"highest_filled": -10.5, "lowest_empty": -4.65}}, "dipole_e_Å": 0.02}, {"state": "the arriving gas", "is": "a molecule of HF", "lengths_Å": {"F133–H134": 0.92}, "stiff_vibrations_per_cm": [4055], "bonded_neighbours_Å": {"F133": "H134 0.92", "H134": "F133 0.92"}, "bader_charges_e": {"F133": -0.77, "H134": 0.77}, "homo_lumo_gap_eV": {"r²SCAN+rVV10": 9.72, "HSE06-D3(BJ)": 10.73}}, {"state": "the path's start", "is": "a minimum", "energy_eV": -0.79, "lengths_Å": {"Zr103–F133": 2.28, "F133–H134": 1.0, "O109–H134": 2.61, "Zr103–O109": 1.98}, "stiff_vibrations_per_cm": [2681], "bonded_neighbours_Å": {"Zr103": "O109 1.98, O82 2.05, O91 2.30, F124 2.04, F115 2.08, F94 2.16, F133 2.28, F100 2.40", "O109": "Zr103 1.98, Zr112 2.03, Zr107 2.13", "F133": "H134 1.00, Zr103 2.28", "H134": "F133 1.00"}, "bader_charges_e": {"Zr103": 2.77, "O109": -1.26, "F133": -0.78, "H134": 0.78, "sum over the atoms from the gas": 0.0}, "gap_eV": {"r²SCAN+rVV10": 4.69, "HSE06-D3(BJ)": 5.83}, "dipole_e_Å": 0.03}, {"state": "the saddle", "is": "a saddle", "energy_eV": 0.37, "lengths_Å": {"Zr103–F133": 2.05, "F133–H134": 1.36, "O109–H134": 1.07, "Zr103–O109": 2.17}, "angles_deg": {"H134–F133–Zr103": 79, "O109–Zr103–F133": 65}, "imaginary_wavenumber_per_cm": 208, "stiff_vibrations_per_cm": [2180], "bonded_neighbours_Å": {"Zr103": "F133 2.05, F115 2.05, F124 2.06, F94 2.15, F100 2.30, O82 2.09, O109 2.17, O91 2.32", "O109": "H134 1.07, Zr112 2.07, Zr103 2.17, Zr107 2.24", "F133": "Zr103 2.05", "H134": "O109 1.07"}, "bader_charges_e": {"Zr103": 2.8, "O109": -1.36, "F133": -0.69, "H134": 0.7, "sum over the atoms from the gas": 0.01}, "gap_eV": {"r²SCAN+rVV10": 4.6, "HSE06-D3(BJ)": 5.76}, "dipole_e_Å": -0.09}, {"state": "the path's end", "is": "a minimum", "energy_eV": 0.35, "lengths_Å": {"Zr103–F133": 1.96, "F133–H134": 1.67, "O109–H134": 1.0, "Zr103–O109": 2.18}, "stiff_vibrations_per_cm": [3216], "bonded_neighbours_Å": {"Zr103": "F133 1.96, F115 2.06, F124 2.07, F94 2.16, F100 2.30, O82 2.15, O109 2.18, O91 2.34", "O109": "H134 1.00, Zr112 2.09, Zr103 2.18, Zr107 2.27", "F133": "Zr103 1.96", "H134": "O109 1.00"}, "bader_charges_e": {"Zr103": 2.8, "O109": -1.37, "F133": -0.68, "H134": 0.72, "sum over the atoms from the gas": 0.05}, "gap_eV": {"r²SCAN+rVV10": 4.61, "HSE06-D3(BJ)": 5.77}, "dipole_e_Å": -0.07}]}, "structures": {"about": "Positions in Å of the reacting groups and the atoms that hold them, with the vacuum along +z. The minima and saddles are r²SCAN+rVV10's. The slab is periodic in its plane, so two bonded atoms may be printed a cell apart.", "the path's start": "O82 5.13 10.33 12.75; O91 3.05 11.10 13.98; F94 7.16 11.24 13.97; F100 6.28 8.67 14.38; Zr103 5.20 10.78 14.75; Zr107 2.65 13.15 14.67; O109 4.72 12.69 14.88; Zr112 5.59 14.52 15.10; F115 4.02 9.15 15.30; F124 6.69 10.29 16.06; F133 4.42 11.02 16.89; H134 3.54 11.47 16.86", "the saddle": "O82 5.14 10.33 12.76; O91 3.13 11.15 13.99; F94 7.16 11.25 14.00; F100 6.27 8.69 14.38; Zr103 5.25 10.71 14.81; Zr107 2.56 13.18 14.73; O109 4.70 12.76 15.23; Zr112 5.64 14.60 15.05; F115 4.02 9.14 15.31; F124 6.82 10.23 16.06; F133 4.60 11.07 16.73; H134 4.58 12.33 16.20", "the path's end": "O82 5.14 10.33 12.77; O91 3.13 11.17 14.00; F94 7.15 11.26 14.03; F100 6.29 8.71 14.41; Zr103 5.25 10.70 14.88; Zr107 2.56 13.19 14.72; O109 4.72 12.78 15.28; Zr112 5.67 14.63 15.03; F115 4.01 9.11 15.27; F124 6.87 10.25 16.09; F133 4.59 10.93 16.71; H134 4.60 12.54 16.24"}, "run_times": ["search for the step's paths with the learned potential PET-MAD and D3(BJ) (134 atoms): 7,581 s on 16 vCPUs (AMD EPYC).", "starts for a second search with the learned potential PET-MAD and D3(BJ) (134 atoms): 328 s on 8 vCPUs (AMD EPYC).", "searches for saddles and their ends with a learned potential, and not DFT (134 atoms): 36 s on one shared H100.", "single points on a second search's paths with the learned potential PET-MAD and D3(BJ) (134 atoms): 69 s on 4 vCPUs (Intel Xeon).", "r²SCAN+rVV10 relaxation in VASP, with the learned potential PET-MAD choosing the steps, 6 runs (132 to 134 atoms): 590 to 1,298 s each on 32 vCPUs (AMD EPYC).", "r²SCAN+rVV10 single point in VASP, after a rough start in RPBE, 9 runs (132 to 134 atoms): 254 to 594 s each on 32 vCPUs (AMD EPYC, Intel Xeon).", "r²SCAN+rVV10 relaxation of a molecule in VASP, with the learned potential PET-MAD choosing the steps (2 atoms): 112 s on 8 vCPUs (AMD EPYC).", "r²SCAN+rVV10 single point of a molecule in VASP, after a rough start in RPBE (2 atoms): 94 s on 8 vCPUs (AMD EPYC).", "r²SCAN+rVV10 search for saddles and their ends in VASP, with the learned potential PET-MAD choosing the steps (134 atoms): 4,816 s on 32 vCPUs (AMD EPYC).", "search for the lowest product with the learned potential PET-MAD and D3(BJ) (134 atoms): 851 s on 16 vCPUs (AMD EPYC).", "rev-vdW-DF2 single point in VASP, after a rough start in RPBE, 5 runs (132 to 134 atoms): 264 to 564 s each on 16 vCPUs (AMD EPYC, Intel Xeon).", "RPBE single point in VASP, after a rough start in RPBE, 5 runs (132 to 134 atoms): 332 to 447 s each on 16 vCPUs (AMD EPYC, Intel Xeon).", "HSE06-D3(BJ) single point in VASP, after a rough start in RPBE, 5 runs (132 to 134 atoms): 2,297 to 3,052 s each on 32 vCPUs (AMD EPYC, Intel Xeon).", "rev-vdW-DF2 single point of a molecule in VASP, after a rough start in RPBE (2 atoms): 34 s on 8 vCPUs (AMD EPYC).", "RPBE single point of a molecule in VASP, after a rough start in RPBE (2 atoms): 20 s on 8 vCPUs (AMD EPYC).", "HSE06-D3(BJ) single point of a molecule in VASP, after a rough start in RPBE (2 atoms): 30 s on 8 vCPUs (AMD EPYC).", "r²SCAN+rVV10 force constants by finite differences in VASP, 4 runs (132 to 134 atoms): 3,168 to 7,759 s each on 32 vCPUs (AMD EPYC, Intel Xeon).", "r²SCAN+rVV10 force constants by finite differences in VASP (2 atoms): 263 s on 8 vCPUs (AMD EPYC)."]}